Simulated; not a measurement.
{"formula": "Li5TaO5", "space_group": "C2/m", "property": "spin–orbit splittings at the band edges", "method": {"name": "r²SCAN with spin–orbit coupling", "program": "dft", "known_error": "In our tests on 11 semiconductors with no atom heavier than tellurium, r²SCAN's split-off energies were typically 5% under the measured ones (in Carrier and Wei, arXiv:cond-mat/0403409), while its gaps are usually too narrow, and its spin splittings have had only one test against measurement (Sakano et al., arXiv:1205.3005)."}, "notes": ["The bands, and so the gap, were made self-consistent with spin–orbit coupling, with no atom moved.", "The crystal has an inversion, which with time reversal keeps every level twofold, so no band's spins are split.", "Coordinates of k are in the reciprocal axes of the conventional cell.", "The remaining notes are on the crystal's structure and ground state.", "In a wide-gap oxide of Ti, V, Nb, Ta, Mo or W, the gap in r²SCAN is typically 0 to 15% below the measured edge of absorption, by our tests."], "caution": "The crystal's structure or ground state is in some doubt; see the notes after the results.", "structure": {"cell": {"a": 9.709, "b": 3.993, "c": 5.794, "beta": 108.63}, "sites": [["Li", "2a", 0, 0, 0], ["Li", "4i", 0.2857, 0, 0.1534], ["Li", "4i", 0.308, 0, 0.6393], ["Ta", "2c", 0, 0, 0.5], ["O", "2d", 0, 0.5, 0.5], ["O", "4i", 0.1459, 0, 0.3265], ["O", "4i", 0.1568, 0, 0.8177]], "relaxed_in": "r²SCAN", "starting_structure": "a calculated one from the Materials Project"}, "values": {"r²SCAN_gap_without_the_coupling_eV": 4.33, "r²SCAN_gap_with_the_coupling_eV": 4.27, "valence_top_at": "near k = (0, 0.56, 0)", "conduction_bottom_at": "Γ", "valence_spin_splitting_meV": 0, "valence_spin_splitting_coefficient_α_eV_Å": 0, "conduction_spin_splitting_meV": 0, "conduction_spin_splitting_coefficient_α_eV_Å": 0}, "ground_state": {"method": "r²SCAN", "program": "dft", "energy_above_hull_meV_per_atom": 4, "magnetic_order": "none"}, "notes_on_the_results": {"notes": ["Without the coupling, neither edge is a threefold level that lies clear of the other bands, so no split-off energy is given.", "The remaining notes are on the crystal's structure and ground state.", "Learned potentials relaxed some other structures of this formula and put them higher, and DFT didn't calculate them, so one may still be lower."]}, "run_times": {"this_property": ["r²SCAN+SOC single point with band energies (11 atoms, 100 k-points, with a search for the band edges): 96 s on 16 vCPUs (AMD EPYC)."]}}